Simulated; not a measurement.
{"formula": "CaMgNiF6", "space_group": "P-31c", "property": "band gap", "method": {"name": "HSE06, without phonons or spin–orbit coupling", "program": "dft", "known_error": "In our tests on 44 magnetic insulators of 3d metals, HSE06 missed the measured gap, mostly an edge of absorption, by 0.7 eV on average, and was usually too wide."}, "notes": ["HSE06's band edges were sought on its k-mesh, at points where the ground state's bands lie at or near their edges, and where its own levels pointed to a narrower gap. So a place that symmetry doesn't fix is usually taken from those bands, and is only rough.", "Excitations within a partly filled d shell can absorb light far below this gap.", "Coordinates of k are in the reciprocal axes of the conventional cell.", "The remaining notes are on the crystal's structure and ground state.", "r²SCAN+U can choose the wrong magnetic order, or give one to a crystal that really has none."], "caution": "The crystal's structure or ground state is in some doubt; see the notes after the results.", "structure": {"cell": {"a": 5.177, "c": 9.76}, "sites": [["Ca", "2b", 0, 0, 0], ["Mg", "2c", "1/3", "2/3", 0.25], ["Ni", "2d", "2/3", "1/3", 0.25], ["F", "12i", 0.0036, 0.3555, 0.139]], "relaxed_in": "r²SCAN+U (U = 2.4 eV on Ni)", "starting_structure": "a calculated one from the Alexandria database"}, "values": {"band_gap_eV": 6.65, "gap_type": "direct", "valence_top_at": "near k = (0.55, −0.11, 0.23)", "conduction_bottom_at": "near k = (0.55, −0.11, 0.23)", "least_direct_gap_eV": 6.65, "sizes_of_the_largest_moments_within_atomic_spheres_μB": {"Ni": 1.76}}, "ground_state": {"method": "r²SCAN+U", "program": "dft", "energy_above_hull_meV_per_atom": 20, "band_gap_eV": 5.55, "magnetic_order": "ferromagnetic", "kind_of_order_is_decided_in_this_method": false}, "notes_on_the_results": {"notes": ["Both edges belong to the minority spin.", "The valence bands are as high at a point near k = (0.5, 0, 0.33), to within 0.01 eV.", "The conduction bands are as low at M, to within 0.01 eV.", "The remaining notes are on the crystal's structure and ground state.", "The magnetic order is undecided, since the lowest states are too close to rank with confidence."]}, "run_times": {"this_property": ["HSE06 single point with band energies (18 atoms, 32 k-points, bands at 4 k-points, spin-polarised): 59 s on 16 vCPUs (AMD EPYC)."]}}